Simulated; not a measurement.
{"material": "amorphous Ga₂O₃", "defect": "Zr in place of Ga", "method": "These results are calculated by density functional theory, in the hybrid HSE06 unless a key names another functional. The film is modelled by 6 periodic cells, with no surface, which were chosen from 8 for a low energy and a wide gap. First the learned potential PET-MAD-S 1.6 quenched them from the melt at about 50 K/ps, with springs to keep hot anions from pairing. r²SCAN then aged each by keeping whichever of over 100 local disturbances lowered it, and r²SCAN+rVV10 relaxed it to zero stress. Plain r²SCAN then relaxed its atoms once more. Each site is a random Ga atom of a cell. The film only relaxes about the defect, and isn't melted or annealed with it, so an impurity that was there during growth may be bonded otherwise. Our plane-wave PAW DFT code relaxed each charge at fixed volume and spin, first in r²SCAN (500 eV) from distorted starts and from the neighbouring charges' structures, and then in HSE06 (450 eV) from the best of those, at the k-point (¼, ¼, ¼), with Γ too for the band edges. Spin–orbit coupling and zero-point motion are left out. Charged cells have Kumagai and Oba's correction, and vertical levels that of Gake et al., both in our own code, with the film's dielectric constants from perturbation theory in r²SCAN, at Γ in one to three of its cells.", "known_error": "In our tests, mostly on vacancies, H and main-group guests in oxides and nitrides, a site's thermodynamic level in HSE06 moved by 0.05 eV in VASP at the same structures (root mean square), by 0.2 in a cell four times as large, and by 0.2 with 60% more starts, which moved a mean of six sites by 0.1. Most hardly moved, and a few by 1 eV or more. Those starts moved HSE06's vertical levels by 0.4 eV, and formation energies in both HSE06 and r²SCAN by 0.2, apart from two sites in Si₃N₄. Where we compared them, HSE06's gaps of such cells lay from about 1.5 eV under measured ones (SiO₂ and AlN) to about 1 over (Nb₂O₅), so whether a level near an edge is in a real film's gap isn't settled.", "check_against_measurements": "In HSE06, eleven vertical levels in amorphous oxides were 0.9 eV from measured absorption, photoemission and detrapping energies (root mean square), which misses our bar of 0.6, though an absorption also has the attraction that these leave out. The error in a change was 1.2 eV, against 2.1 for predicting none. HSE06's thermodynamic levels in two silicate glasses failed against redox potentials in melts: under 80% of pairs were in order, and changes were worse than predicting none. A melt compensates each charge and these cells don't, and the errors follow the defect's charge, by about 1 eV for each unit.", "definitions": "A level is the Fermi level at which two relaxed charges are equal in energy, whatever barrier lies between them. A vertical level keeps the atoms of its first charge, and has no attraction between electron and hole. Each method's edges are its own highest filled and lowest empty levels of the same cell with nothing added. They can be tail states, and they and the film's own traps can lie on the miscoordinated atoms that a fast quench leaves. U is the level at which a charge gains an electron less that at which it loses one. It is given only at sites where every carrier is on or beside the defect, and the spin on the Zr changes in both steps with no bond between anions made or broken, so its mean needn't be the difference of the mean levels. A carrier counts as spread if under about half of it lies in a sphere of 15 atoms' volume. So small a cell can't hold a shallow, hydrogen-like state. A state with no unpaired electron is spin-restricted. Each method has its own state of each charge, which is the lowest that it found, except that one with a spread carrier has to be 0.7 eV lower to count, and one with a carrier trapped elsewhere 0.5 eV. Charges that weren't tried can be lower, as the film itself can trap further carriers. A bond is any contact within 0.45 Å of the covalent radii's sum that no third atom bridges at over 80°. Formation energies have the Fermi level at the method's own valence edge, and exchange atoms with ω-Zr and α-Ga. They leave out what the glass itself gained, where undoing the defect shows a gain. If the Zr held all the change, its formal valence would be the charge plus 3. An atom's spin or share is that in its Voronoi cell.", "charges_tried": ["+1", "0", "−1"], "site": "2 of 6", "place_angstrom": [9.87, 0.3, 3.76], "bonds_of_the_Ga_that_was_there_in_r2scan": "O at 1.87, O at 1.89, O at 1.89, O at 1.89, O at 2.10 Å", "the_host_cells_atoms_by_number_of_bonds_in_r2scan": {"Ga": {"4": 19, "5": 19, "6": 4}, "O": {"2": 2, "3": 53, "4": 8}}, "structure_before_relaxing_made_from_the_r2scan_host": {"lattice_angstrom": [[10.772, 0.074, 0.26], [0.074, 10.744, 0.221], [0.26, 0.223, 10.659]], "positions_angstrom": {"Ga1": [8.66, 9.15, 8.93], "Ga2": [5.09, 0.14, 0.2], "Ga3": [2.61, 4.61, 4.23], "Ga4": [6.27, 3.37, 10.54], "Ga5": [1.39, 2.46, 10.1], "Ga6": [2.58, 6.67, 6.36], "Ga7": [7.23, 2.0, 4.93], "Ga8": [5.84, 1.56, 8.2], "Ga9": [10.03, 5.46, 1.34], "Ga10": [8.7, 2.37, 1.81], "Ga11": [0.92, 3.1, 2.36], "Ga12": [4.63, 1.23, 5.63], "Ga13": [4.9, 5.85, 9.79], "Ga14": [5.24, 5.26, 2.27], "Ga15": [0.95, 8.96, 5.02], "Ga16": [7.4, 4.46, 7.57], "Ga17": [3.65, 9.39, 5.98], "Ga18": [5.76, 6.94, 7.0], "Ga19": [5.61, 9.08, 8.8], "Ga20": [10.11, 10.98, 7.26], "Ga21": [9.74, 5.95, 9.29], "Ga22": [10.93, 10.79, 10.36], "Ga23": [0.41, 8.39, 1.91], "Ga24": [4.31, 2.28, 2.69], "Ga25": [1.49, 1.57, 4.85], "Ga26": [3.27, 7.55, 3.47], "Ga27": [2.95, 7.79, 0.25], "Ga28": [2.09, 5.26, 9.38], "Ga29": [6.81, 7.63, 3.38], "Ga30": [5.12, 10.07, 3.13], "Ga31": [4.14, 4.08, 7.22], "Ga32": [7.16, 9.95, 5.97], "Ga33": [2.99, 10.2, 9.19], "Ga34": [10.86, 6.23, 4.3], "Ga35": [8.72, 1.88, 9.46], "Ga36": [8.7, 7.21, 5.88], "Ga37": [10.79, 3.38, 7.6], "Ga38": [7.86, 4.56, 4.27], "Ga39": [0.92, 8.17, 8.23], "Ga40": [8.25, 9.91, 1.34], "Ga41": [7.17, 7.0, 0.48], "O42": [4.91, 7.31, 8.68], "O43": [9.12, 5.75, 4.71], "O44": [6.49, 4.9, 9.56], "O45": [9.9, 7.72, 8.8], "O46": [0.0, 9.32, 3.41], "O47": [5.4, 2.18, 4.23], "O48": [10.19, 9.26, 0.9], "O49": [7.25, 8.33, 9.73], "O50": [1.88, 8.6, 6.65], "O51": [7.67, 6.41, 7.15], "O52": [7.63, 8.35, 4.84], "O53": [10.49, 6.78, 2.52], "O54": [9.76, 1.83, 7.86], "O55": [1.87, 6.68, 4.57], "O56": [4.22, 7.48, 5.95], "O57": [7.63, 2.39, 0.34], "O58": [6.4, 0.94, 6.41], "O59": [3.78, 5.7, 3.22], "O60": [2.92, 0.62, 5.48], "O61": [0.81, 2.96, 5.79], "O62": [2.79, 2.83, 3.59], "O63": [4.08, 10.0, 7.77], "O64": [4.41, 2.29, 7.21], "O65": [3.24, 6.23, 10.67], "O66": [2.99, 4.82, 6.01], "O67": [8.68, 9.83, 7.24], "O68": [0.93, 4.59, 3.46], "O69": [6.25, 10.74, 9.34], "O70": [5.49, 6.38, 0.83], "O71": [2.75, 9.14, 4.31], "O72": [7.65, 3.6, 5.84], "O73": [6.44, 10.37, 1.71], "O74": [6.34, 8.75, 7.12], "O75": [7.81, 8.09, 1.88], "O76": [0.24, 10.02, 8.37], "O77": [5.3, 10.18, 4.97], "O78": [8.8, 10.69, 10.13], "O79": [8.27, 0.46, 4.75], "O80": [1.9, 0.68, 9.81], "O81": [10.39, 1.86, 10.51], "O82": [0.31, 10.75, 5.48], "O83": [5.05, 8.21, 3.03], "O84": [5.1, 2.04, 10.06], "O85": [1.62, 6.39, 7.92], "O86": [5.66, 5.04, 6.9], "O87": [9.98, 3.72, 1.88], "O88": [4.32, 9.54, 10.5], "O89": [10.46, 7.62, 5.7], "O90": [0.43, 1.56, 3.26], "O91": [6.69, 5.75, 3.37], "O92": [9.4, 4.57, 8.15], "O93": [3.77, 4.57, 8.93], "O94": [4.09, 0.6, 1.95], "O95": [7.28, 2.7, 8.48], "O96": [0.46, 5.71, 10.17], "O97": [2.0, 8.68, 9.66], "O98": [8.96, 0.56, 2.13], "O99": [8.76, 5.98, 10.94], "O100": [7.85, 2.97, 3.35], "O101": [5.19, 3.55, 1.62], "O102": [2.24, 8.05, 1.91], "O103": [1.3, 3.58, 8.66], "O104": [1.89, 3.05, 0.83], "Zr105": [9.87, 0.3, 3.76]}}, "gap_in_hse06_ev": 3.72, "gap_in_r2scan_ev": 2.51, "levels": [{"charges": "+1/0", "above_valence_edge_in_hse06_ev": null, "below_conduction_edge_in_hse06_ev": null, "notes_on_hse06": ["Here there is no value, as a carrier is spread over the cell at charge 0."]}, {"charges": "0/−1", "above_valence_edge_in_hse06_ev": null, "below_conduction_edge_in_hse06_ev": null, "notes_on_hse06": ["Here there is no value, as a carrier is spread over the cell at charge 0 and −1."]}], "states_in_hse06": [{"charge": "+1", "unpaired_electrons": 0, "lowest_of_the_charges_tried_at_fermi_levels": "throughout the gap", "formation_energy_in_r2scan_ev": -5.5, "correction_included_in_hse06_ev": 0.31, "bonds_of_the_added_Zr": "O at 1.97, O at 1.99, O at 1.99, O at 1.99, O at 2.16 Å", "unpaired_electrons_tried_in_either_method": [0], "starts": {"HSE06": 1, "r²SCAN": 6}, "largest_force_ev_per_angstrom": 0.012}, {"charge": "0", "unpaired_electrons": 1, "carriers": "some spread over the cell", "bonds_of_the_added_Zr": "O at 1.97, O at 1.98, O at 1.99, O at 1.99, O at 2.17 Å", "atoms_with_most_spin": [{"atom": "Ga29", "spin": 0.03, "from_the_added_atom_angstrom": 4.7, "bonds": "O at 1.83, O at 1.87, O at 1.88, O at 1.90 Å"}], "unpaired_electrons_tried_in_either_method": [1], "starts": {"HSE06": 2, "r²SCAN": 8}, "largest_force_ev_per_angstrom": 0.015}, {"charge": "−1", "unpaired_electrons": 0, "carriers": "some spread over the cell", "bonds_of_the_added_Zr": "O at 1.97, O at 1.98, O at 1.99, O at 1.99, O at 2.17 Å", "unpaired_electrons_tried_in_either_method": [0, 2], "starts": {"HSE06": 2, "r²SCAN": 10}, "largest_force_ev_per_angstrom": 0.012}]}